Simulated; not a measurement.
{"formula": "Ca6In5Bi", "space_group": "Cmmm", "property": "plasma frequency and Fermi velocity", "method": {"name": "r²SCAN", "program": "The DFT code and BoltzTraP2 26.3.1", "known_error": "In our tests on 28 metals, its plasma frequencies missed the measured ones by 13% in the median and were mostly too high, most of all in the magnets Fe and FeSn, at 1.7 and 2.6 times the measured."}, "notes": ["BoltzTraP2 interpolated the bands from 1836 irreducible k-points. The sums over the Fermi surface are at 300 K, without spin–orbit coupling. The plasma frequency is Drude's, unscreened. All electrons are taken to have one mean free path λ, which isn't calculated. Correlations that make electrons heavier are left out."], "structure": {"cell": {"a": 5.481, "b": 16.708, "c": 7.548}, "sites": [["Ca", "4k", 0, 0, 0.254], ["Ca", "8n", 0, 0.3361, 0.2469], ["In", "2b", 0.5, 0, 0], ["In", "4i", 0, 0.1686, 0], ["In", "4j", 0, 0.1805, 0.5], ["Bi", "2c", 0.5, 0, 0.5]], "relaxed_in": "r²SCAN", "starting_structure": "a calculated one from the Alexandria database"}, "values": {"plasma_frequency_eV": 3.92, "rms_fermi_velocity_1e5_m_per_s": 7.5, "resistivity_times_mean_free_path_1e-16_ohm_m2": 25.4, "lowest_plasma_frequency_eV": 3.52, "highest_plasma_frequency_eV": 4.52, "resistivity_times_mean_free_path_along_best_axis_1e-16_ohm_m2": 20.0, "resistivity_times_mean_free_path_along_worst_axis_1e-16_ohm_m2": 30.9}, "ground_state": {"method": "r²SCAN", "program": "dft", "energy_above_hull_meV_per_atom": 61, "magnetic_order": "none"}, "notes_on_the_results": {"notes": ["The plasma frequency is 4.52 eV along c, 3.66 along a and 3.52 along b, with a root mean square of 3.92. On their own k-mesh, these sums have 0.30 states per eV and atom at the Fermi level.", "The resistivity times λ is 20.0 × 10⁻¹⁶ Ω m² along c, 28.1 along a and 30.9 along b, with a harmonic mean of 25.4."]}, "run_times": {"this_property": ["r²SCAN single point with band energies, 9 runs (12 atoms, 144 k-points): from 15 s (bands at 50 k-points) to 77 s (bands at 1,836 k-points) on 16 vCPUs (AMD EPYC), summing to 4.9 min.", "BoltzTraP2, band interpolation and Boltzmann transport, 5 runs (12 atoms, 7 bands): from 4 s (50 irreducible k-points) to 17 s (1,836 irreducible k-points) on 4 vCPUs (Intel Xeon), summing to 37 s.", "Together these used 81 vCPU-minutes."]}}